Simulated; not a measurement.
{"material": "amorphous Al₅₃Si₃₄Y₁₃ oxide", "nominal_atomic_percent": {"Al": 19.85, "O": 62.55, "Si": 12.73, "Y": 4.87}, "how_its_cells_were_made": "The learned potential PET-MAD-S 1.6 cooled 6 melts of about 98 atoms (starting temperature 3700 to 4100 K) at 81 to 90 K/ps, with its pressure corrected to DFT's, to 45% of their starting temperature, and then to 300 K in a few ps. VASP, in r²SCAN+rVV10 without spin, then relaxed each glass's atoms and volume at 0 K. Springs kept the hot anions from pairing. So fast a quench leaves more disorder than a real glass has, and the composition may really crystallise or unmix.", "cell": "Number 2 of 6. One cell's values scatter about the glass's.", "atoms_in_the_cell": {"Al": 20, "O": 62, "Si": 13, "Y": 4}, "structure": {"method": "A learned potential's quench, last relaxed in r²SCAN+rVV10 by our DFT code.", "cubic_cell_side_angstrom": 10.641, "positions_angstrom": {"Al": [[6.26, 9.6, 0.58], [1.24, 3.51, 1.47], [6.6, 0.82, 8.81], [4.08, 4.94, 1.09], [9.36, 4.62, 0.68], [1.45, 8.65, 1.83], [1.27, 5.98, 3.86], [0.92, 0.74, 10.52], [6.55, 7.41, 6.86], [9.38, 4.86, 5.47], [1.78, 5.19, 6.49], [8.23, 8.9, 8.91], [7.86, 5.48, 8.29], [6.6, 3.36, 10.6], [4.02, 9.35, 2.22], [9.45, 1.46, 4.81], [1.94, 0.93, 2.97], [9.26, 9.78, 1.12], [7.71, 2.81, 6.78], [0.49, 8.55, 9.51]], "O": [[8.07, 1.76, 8.25], [1.33, 4.19, 3.27], [3.15, 6.0, 7.45], [10.57, 1.0, 9.01], [2.82, 3.78, 0.87], [10.46, 9.43, 2.46], [6.46, 5.7, 7.1], [8.64, 4.34, 6.99], [8.25, 5.4, 4.33], [9.41, 8.82, 10.22], [6.76, 4.58, 9.39], [5.11, 6.57, 4.77], [5.9, 1.87, 10.01], [8.72, 10.03, 7.7], [7.0, 9.98, 9.66], [10.11, 1.44, 6.57], [9.26, 5.29, 9.5], [3.33, 1.96, 3.07], [2.43, 9.91, 2.76], [9.26, 7.67, 3.84], [2.71, 5.75, 4.88], [5.87, 1.82, 3.1], [1.99, 0.22, 6.51], [6.84, 8.33, 5.37], [8.18, 3.12, 0.66], [7.77, 1.72, 5.44], [1.17, 7.15, 2.66], [0.91, 4.67, 8.03], [9.67, 0.84, 0.74], [0.58, 9.04, 7.86], [1.76, 3.46, 5.83], [5.42, 0.6, 7.58], [5.51, 8.09, 0.16], [3.71, 2.8, 7.66], [0.77, 1.57, 4.11], [3.94, 5.82, 2.57], [0.32, 5.72, 5.42], [5.33, 3.77, 1.02], [5.07, 7.92, 7.55], [3.17, 8.15, 1.16], [4.57, 1.55, 5.35], [4.09, 5.97, 10.31], [1.43, 1.61, 1.42], [2.39, 1.33, 9.72], [9.12, 10.29, 4.55], [5.19, 9.02, 3.48], [6.02, 3.1, 7.01], [0.77, 6.86, 9.62], [2.65, 8.32, 6.48], [3.17, 8.13, 9.18], [0.48, 4.5, 0.1], [8.64, 1.56, 3.04], [9.94, 3.32, 4.8], [8.91, 5.9, 1.76], [4.84, 10.48, 1.17], [1.09, 9.57, 0.22], [6.89, 7.15, 2.91], [10.14, 3.31, 1.86], [0.62, 8.98, 5.1], [7.89, 7.38, 8.13], [7.6, 9.8, 1.72], [4.62, 3.96, 4.34]], "Si": [[4.64, 2.38, 3.94], [9.42, 0.8, 7.88], [4.13, 5.47, 4.11], [6.0, 7.75, 4.11], [10.03, 9.06, 4.06], [1.42, 9.38, 6.51], [8.36, 6.48, 3.15], [0.89, 3.17, 4.51], [4.01, 7.6, 10.48], [4.87, 1.94, 6.89], [0.3, 5.37, 9.35], [3.51, 7.62, 7.64], [9.11, 2.1, 1.64]], "Y": [[4.89, 4.73, 8.18], [3.95, 1.86, 0.58], [1.64, 1.93, 7.68], [6.98, 0.21, 3.89]]}}, "density": {"method": "The volume that VASP's r²SCAN+rVV10 gave after the learned potential's quench.", "known_error": "It was 4% from the measured density (root mean square) in 45 oxide glasses and dense films.", "g_per_cm3": 3.1}, "thermal_conductivity": {"method": "Calculated by the harmonic theory of Allen and Feldman, in r²SCAN+rVV10 without spin, by our plane-wave PAW DFT code. That relaxed the cell's atoms again at its volume, to 0.003 eV/Å, and found its force constants by perturbation theory, at 500 eV and Γ. They were interpolated to 4×4×4 wavevectors, with the long-ranged forces of the Born charges. A mode's diffusivity sums its couplings to the others by the heat flux, and we gave that sum's delta function a Gaussian's standard deviation of 1.5 meV, which is four spacings of the lower half of the modes. The modes have Bose–Einstein statistics, and the structure is frozen at every temperature. Anharmonicity, the long free paths of sound waves, any electrons' heat and a film's interfaces are left out.", "known_error": "It usually reads low, and it failed its check on films. For about 55 bulk oxide glasses at room temperature, it gave a median 0.8 of the measured value, and 0.65 to 1.1 for eight in ten. About a quarter of those were measured as diffusivities, which we multiplied by our own heat capacities. For 19 oxide and nitride films the median was 0.8 too, but that range was 0.5 to 1.6, and it predicted the changes between one laboratory's films no better than assuming none. In–Zn and In–Ga–Zn oxides read 0.45 to 0.75, and no oxide of Hf or Zr could be checked. Other temperatures are nearly unchecked, and the cold values can be much lower still, as Si₃N₄'s was at 100 K.", "at_300_k_w_per_m_k": 1.04, "along_x_y_and_z_at_300_k_w_per_m_k": [1.08, 0.974, 1.05], "by_temperature_w_per_m_k": {"100 K": 0.452, "150 K": 0.672, "200 K": 0.834, "250 K": 0.951, "300 K": 1.04, "400 K": 1.15, "500 K": 1.22, "600 K": 1.26}}, "dielectric_response": {"method": "Perturbation theory in r²SCAN+rVV10 by our DFT code, on a shifted 2×2×2 mesh, with the ions' part from the harmonic modes at Γ. One soft mode can dominate that part in a cell.", "known_error": "These weren't themselves checked against measurements. In 356 oxide cells both constants were a median 2% above those of a method in VASP, whose static constant erred by about 25% against measured oxides. That one was 1.6 to 1.8 times too high for five of nine films with much La or Zr, and only 0.4 to 0.6 of the four highest measured constants, those of Nb₂O₅, SrTa₂O₆, LaLuO₃ and a bismuth borate.", "electronic_dielectric_constant": 2.69, "static_dielectric_constant": 7.12, "mean_born_charges_e": {"Al": 2.74, "O": -1.78, "Si": 3.19, "Y": 3.57}}, "run_times": ["r²SCAN+rVV10 relaxation, perturbation theory with a field and Allen–Feldman sums in our DFT code (99 atoms): 396 s on 16 vCPUs (AMD EPYC)."]}